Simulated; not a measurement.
{"formula": "Zr7Bi2", "space_group": "P-62m", "property": "plasma frequency and Fermi velocity", "method": {"name": "r²SCAN", "program": "The DFT code and BoltzTraP2 26.3.1", "known_error": "In our tests on 28 metals, its plasma frequencies missed the measured ones by 13% in the median and were mostly too high, most of all in the magnets Fe and FeSn, at 1.7 and 2.6 times the measured."}, "notes": ["BoltzTraP2 interpolated the bands from 228 irreducible k-points. The sums over the Fermi surface are at 300 K, without spin–orbit coupling. The plasma frequency is Drude's, unscreened. All electrons are taken to have one mean free path λ, which isn't calculated. Correlations that make electrons heavier are left out."], "values": {"plasma_frequency_eV": 1.85, "rms_fermi_velocity_1e5_m_per_s": 2.18, "resistivity_times_mean_free_path_1e-16_ohm_m2": 34.9, "lowest_plasma_frequency_eV": 1.71, "highest_plasma_frequency_eV": 2.09, "resistivity_times_mean_free_path_along_best_axis_1e-16_ohm_m2": 27.1, "resistivity_times_mean_free_path_along_worst_axis_1e-16_ohm_m2": 40.8}, "structure": {"cell": {"a": 7.923, "c": 3.937}, "sites": [["Zr", "1a", 0, 0, 0], ["Zr", "3f", 0.4028, 0, 0], ["Zr", "3g", 0.7515, 0, 0.5], ["Bi", "2d", "1/3", "2/3", 0.5]], "relaxed_in": "r²SCAN", "starting_structure": "a calculated one from the Open Quantum Materials Database"}, "ground_state": {"method": "r²SCAN", "program": "dft", "energy_above_hull_meV_per_atom": 67, "magnetic_order": "none"}, "notes_on_the_results": {"notes": ["The plasma frequency is 1.71 eV in the ab plane and 2.09 along c, with a root mean square of 1.85. On their own k-mesh, these sums have 0.66 states per eV and atom at the Fermi level.", "The resistivity times λ is 40.8 × 10⁻¹⁶ Ω m² in the ab plane and 27.1 along c, with a harmonic mean of 34.9."]}, "run_times": {"this_property": ["r²SCAN single point with band energies (9 atoms, 250 k-points, bands at 49 k-points): 23 s on 4 vCPUs (AMD EPYC).", "r²SCAN single point with band energies, 4 runs (9 atoms, 250 k-points): from 10 s (bands at 108 k-points) to 25 s (bands at 320 k-points) on 16 vCPUs (AMD EPYC), summing to 75 s.", "BoltzTraP2, band interpolation and Boltzmann transport, 3 runs (9 atoms, 6 bands): from 4 s (49 irreducible k-points) to 4 s (228 irreducible k-points) on 4 vCPUs (AMD EPYC), summing to 12 s.", "Together these used 22 vCPU-minutes."]}}